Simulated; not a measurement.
{"material": "amorphous Hf₀.₅Sc₀.₅O₁.₀₇N₀.₄₆ on GaN", "family": "amorphous insulators on GaN and silicon carbide", "design": {"channel": "GaN", "host": "Sc", "guest": "Hf", "share": 0.5, "nitrogen": 0.3}, "what": "one cell of amorphous Hf₀.₅Sc₀.₅O₁.₀₇N₀.₄₆", "formula": "Hf21Sc21N19O45", "method": "Quenched from the melt with the learned potential PET-MAD, which also gave the vibrations, and relaxed with its cell in r²SCAN (our DFT code). The gap with vibrations is from one snapshot, so its difference from the gap at rest is noisy. A gap is at Γ. It passes over one filled level for every 20 anions, and up to as many empty ones that are spread over fewer than ten atoms. The optical permittivity is from r²SCAN in VASP.", "check_against_measurements": {"summary": "Barriers for holes were compared with 18 photoemission values from three groups, mostly of simple oxides on GaN. A change of insulator within one group's values was 0.63 eV off, against 1.03 eV for predicting no change, but among the metal oxides alone it was hardly better than predicting no change. Barriers for electrons failed the same check (1.6 eV off, no better than no change), and oxynitrides, the interface's own dipole and the other properties are unchecked.", "properties": {"barrier for holes": {"bar": "missed, with an error in a change of 0.63 eV, where 0.5 was allowed and predicting no change gives 1.03", "least_change_taken_as_resolved": "0.65 eV"}}, "failed": {"barrier for electrons": "an error in a change of 1.63 eV, against a bar of 0.50 and 1.60 for predicting no change"}}, "known_limit": "Against 12 measured cases on GaN and SiC, ten of this method's conduction edges were within about 0.8 eV, as often high as low. MgO's was about 3 eV too low, and that of an oxide of Al and Ti 1.5 eV too high. So a change in the barrier for electrons between insulators was no better than predicting none.", "caveats": ["By our own rule, a cell is partly crystallised if its cations' strongest Bragg peak is over half a perfect crystal's. Glassy ones have 0.15 to 0.4 of it, and some lie between.", "The hybrid's gaps of these glasses can miss those of real films by about 2 eV either way. Silica's is 9.9 eV against a measured 8.9 (Afanas'ev and Stesmans, 2000), and MgO's barriers on GaN are 2.3 eV for holes and 0.1 for electrons, against a measured 1.2 and 2.8 (Supardan and colleagues, 2019)."], "quench_ps": 13.8, "partly_crystallised": false, "density_g_cm3": 6.747, "optical_permittivity_zz": 4.915, "gap_ev": {"r2scan": 3.152, "hse06": 3.963, "dielectric_dependent_pbe0": 4.345, "dielectric_dependent_pbe0_with_vibrations": 4.338}, "cations": {"Hf": {"anions_around": 5.857, "median_bond_angstrom": 2.113}, "Sc": {"anions_around": 5.714, "median_bond_angstrom": 2.138}}, "largest_force_left_ev_angstrom": 0.073, "structure_from_learned_potential": {"lattice_angstrom": [[11.22, 0.0, 0.0], [0.0, 11.22, 0.0], [0.0, 0.0, 11.22]], "sites_fractional": [["O", 0.656, 0.8838, 0.7874], ["O", 0.6551, 0.0622, 0.1584], ["O", 0.5936, 0.8342, 0.0598], ["O", 0.7638, 0.9762, 0.355], ["N", 0.0295, 0.3676, 0.4837], ["N", 0.8259, 0.8398, 0.1723], ["Sc", 0.7928, 0.029, 0.8299], ["Sc", 0.5715, 0.5166, 0.9178], ["Sc", 0.0376, 0.8139, 0.7536], ["O", 0.2873, 0.0569, 0.353], ["Hf", 0.4379, 0.2021, 0.5596], ["O", 0.8911, 0.6372, 0.0516], ["N", 0.0591, 0.9432, 0.152], ["Sc", 0.2734, 0.6844, 0.9952], ["Sc", 0.4518, 0.7524, 0.4058], ["O", 0.8691, 0.7608, 0.754], ["Hf", 0.2747, 0.965, 0.5111], ["Sc", 0.4803, 0.9459, 0.132], ["O", 0.5904, 0.3215, 0.6048], ["O", 0.4529, 0.6199, 0.291], ["Hf", 0.6322, 0.2755, 0.7847], ["Hf", 0.9944, 0.7698, 0.1386], ["Hf", 0.1826, 0.3075, 0.5583], ["O", 0.6363, 0.8027, 0.4622], ["N", 0.3346, 0.3186, 0.4549], ["N", 0.9967, 0.4187, 0.21], ["Hf", 0.3266, 0.5957, 0.7153], ["O", 0.5171, 0.3297, 0.9536], ["O", 0.1978, 0.2134, 0.2234], ["N", 0.863, 0.0488, 0.993], ["Hf", 0.1219, 0.3197, 0.1023], ["O", 0.1252, 0.8254, 0.9149], ["O", 0.0868, 0.2691, 0.7335], ["O", 0.2101, 0.5752, 0.8614], ["Sc", 0.8973, 0.2366, 0.9441], ["N", 0.8137, 0.2168, 0.7749], ["Hf", 0.6095, 0.5041, 0.2535], ["N", 0.4755, 0.3678, 0.227], ["O", 0.9948, 0.398, 0.9643], ["Hf", 0.382, 0.4109, 0.0754], ["N", 0.9853, 0.7034, 0.3136], ["O", 0.0776, 0.7042, 0.6098], ["O", 0.0492, 0.1784, 0.0305], ["Sc", 0.9127, 0.3102, 0.3448], ["Hf", 0.2847, 0.8965, 0.844], ["Hf", 0.3657, 0.4849, 0.3827], ["Hf", 0.1032, 0.5547, 0.2622], ["N", 0.5337, 0.1648, 0.4037], ["O", 0.0878, 0.9663, 0.4306], ["N", 0.8128, 0.2397, 0.487], ["Sc", 0.6167, 0.2003, 0.0596], ["O", 0.489, 0.9027, 0.3066], ["Hf", 0.7973, 0.7873, 0.3463], ["Sc", 0.57, 0.5144, 0.6054], ["O", 0.2767, 0.8026, 0.4423], ["O", 0.9436, 0.1337, 0.2873], ["O", 0.9302, 0.475, 0.6897], ["O", 0.7497, 0.3914, 0.2915], ["N", 0.3751, 0.7447, 0.8056], ["O", 0.9807, 0.9874, 0.7951], ["O", 0.993, 0.1249, 0.5897], ["O", 0.1457, 0.6617, 0.1246], ["Sc", 0.3837, 0.2034, 0.2839], ["Hf", 0.1145, 0.0824, 0.7164], ["O", 0.465, 0.5019, 0.7589], ["O", 0.6355, 0.1207, 0.8913], ["O", 0.8835, 0.8367, 0.509], ["O", 0.3508, 0.8457, 0.0293], ["Sc", 0.7975, 0.59, 0.7709], ["O", 0.703, 0.6593, 0.2673], ["Hf", 0.5446, 0.0172, 0.7196], ["Sc", 0.3729, 0.1722, 0.9136], ["N", 0.2542, 0.3289, 0.9699], ["Sc", 0.0486, 0.008, 0.9804], ["O", 0.5635, 0.4664, 0.4294], ["O", 0.6714, 0.5202, 0.0818], ["O", 0.2129, 0.0737, 0.8781], ["Sc", 0.8584, 0.4597, 0.0915], ["Sc", 0.858, 0.0537, 0.4928], ["O", 0.4089, 0.5985, 0.5394], ["N", 0.466, 0.1856, 0.742], ["Hf", 0.9106, 0.2864, 0.6336], ["N", 0.1905, 0.9187, 0.679], ["Sc", 0.5333, 0.8012, 0.8981], ["O", 0.661, 0.6683, 0.9002], ["O", 0.1921, 0.5561, 0.4165], ["O", 0.4325, 0.1316, 0.0918], ["O", 0.775, 0.2974, 0.0511], ["O", 0.2516, 0.1424, 0.5974], ["Hf", 0.1138, 0.0592, 0.277], ["Hf", 0.5927, 0.9927, 0.4348], ["Sc", 0.1367, 0.4137, 0.8429], ["Hf", 0.0559, 0.5311, 0.5735], ["O", 0.6937, 0.4423, 0.8103], ["Hf", 0.8282, 0.0203, 0.1704], ["N", 0.702, 0.0099, 0.5989], ["Sc", 0.0743, 0.7916, 0.4527], ["O", 0.2499, 0.4544, 0.201], ["N", 0.4496, 0.9923, 0.5656], ["O", 0.4432, 0.9794, 0.8662], ["Sc", 0.7212, 0.7067, 0.0805], ["Hf", 0.7408, 0.8104, 0.6279], ["O", 0.4202, 0.5716, 0.0175], ["Sc", 0.6536, 0.3016, 0.428], ["N", 0.6996, 0.6337, 0.6325], ["N", 0.1969, 0.4619, 0.6553]]}, "structure_after_r2scan": {"lattice_angstrom": [[10.965, 0.072, -0.061], [0.072, 11.656, -0.269], [-0.061, -0.269, 10.942]], "sites_fractional": [["O", 0.6643, 0.8851, 0.7819], ["O", 0.6533, 0.059, 0.1577], ["O", 0.5798, 0.8239, 0.0564], ["O", 0.7757, 0.9678, 0.3592], ["N", 0.0266, 0.3714, 0.4855], ["N", 0.8238, 0.8336, 0.1634], ["Sc", 0.795, 0.0382, 0.8095], ["Sc", 0.5666, 0.5166, 0.9157], ["Sc", 0.0374, 0.8198, 0.7409], ["O", 0.2936, 0.0481, 0.335], ["Hf", 0.4356, 0.1981, 0.5572], ["O", 0.8902, 0.6314, 0.0418], ["N", 0.0436, 0.9461, 0.1483], ["Sc", 0.285, 0.6869, 0.9954], ["Sc", 0.4631, 0.7478, 0.4039], ["O", 0.8765, 0.7495, 0.7593], ["Hf", 0.28, 0.9636, 0.4993], ["Sc", 0.4713, 0.9446, 0.1293], ["O", 0.5773, 0.3167, 0.6059], ["O", 0.4541, 0.6092, 0.2942], ["Hf", 0.6254, 0.2769, 0.7867], ["Hf", 0.9986, 0.7707, 0.1204], ["Hf", 0.1771, 0.303, 0.558], ["O", 0.6439, 0.8056, 0.466], ["N", 0.3362, 0.3199, 0.4572], ["N", 0.9951, 0.4251, 0.2125], ["Hf", 0.3099, 0.6049, 0.7123], ["O", 0.5204, 0.3333, 0.9517], ["O", 0.188, 0.2176, 0.2414], ["N", 0.8599, 0.0522, 0.9888], ["Hf", 0.1226, 0.3177, 0.1114], ["O", 0.1107, 0.8348, 0.9122], ["O", 0.0953, 0.2698, 0.7372], ["O", 0.2044, 0.5771, 0.8678], ["Sc", 0.8959, 0.2325, 0.9517], ["N", 0.8142, 0.2223, 0.7766], ["Hf", 0.6155, 0.5052, 0.2604], ["N", 0.4845, 0.3613, 0.229], ["O", 0.9933, 0.3892, 0.9663], ["Hf", 0.387, 0.4146, 0.0805], ["N", 0.9933, 0.7134, 0.3031], ["O", 0.1137, 0.6939, 0.6225], ["O", 0.0514, 0.1765, 0.0401], ["Sc", 0.9113, 0.3118, 0.3434], ["Hf", 0.2833, 0.8985, 0.8538], ["Hf", 0.3633, 0.4823, 0.39], ["Hf", 0.1014, 0.5625, 0.255], ["N", 0.5345, 0.1566, 0.3984], ["O", 0.0928, 0.9567, 0.423], ["N", 0.8058, 0.2512, 0.4904], ["Sc", 0.6173, 0.1957, 0.0629], ["O", 0.4955, 0.8915, 0.3034], ["Hf", 0.8112, 0.7868, 0.3446], ["Sc", 0.5678, 0.5104, 0.6186], ["O", 0.2865, 0.7999, 0.4372], ["O", 0.936, 0.1318, 0.2956], ["O", 0.9322, 0.4774, 0.7], ["O", 0.7515, 0.3938, 0.298], ["N", 0.3688, 0.744, 0.8194], ["O", 0.9772, 0.993, 0.7768], ["O", 0.9993, 0.1429, 0.5797], ["O", 0.1511, 0.6617, 0.118], ["Sc", 0.3813, 0.2022, 0.2779], ["Hf", 0.1185, 0.0833, 0.7097], ["O", 0.4509, 0.5113, 0.7636], ["O", 0.6348, 0.1234, 0.8857], ["O", 0.9012, 0.8122, 0.5192], ["O", 0.326, 0.8632, 0.0415], ["Sc", 0.7989, 0.5928, 0.7798], ["O", 0.7109, 0.6573, 0.2736], ["Hf", 0.5438, 0.0205, 0.7238], ["Sc", 0.364, 0.1791, 0.9171], ["N", 0.2556, 0.329, 0.9756], ["Sc", 0.0435, 0.0108, 0.9767], ["O", 0.5628, 0.4668, 0.437], ["O", 0.6696, 0.5198, 0.0828], ["O", 0.2117, 0.0748, 0.8774], ["Sc", 0.8588, 0.4608, 0.0854], ["Sc", 0.8547, 0.0778, 0.4895], ["O", 0.4042, 0.5983, 0.5428], ["N", 0.457, 0.1819, 0.7455], ["Hf", 0.9086, 0.2978, 0.6413], ["N", 0.1956, 0.9228, 0.6728], ["Sc", 0.5452, 0.7985, 0.882], ["O", 0.6611, 0.6616, 0.9008], ["O", 0.1807, 0.5636, 0.4188], ["O", 0.4291, 0.1354, 0.0902], ["O", 0.7689, 0.3, 0.0539], ["O", 0.2484, 0.1374, 0.5811], ["Hf", 0.1102, 0.057, 0.2775], ["Hf", 0.5955, 0.9904, 0.4315], ["Sc", 0.1366, 0.417, 0.8463], ["Hf", 0.0557, 0.5307, 0.576], ["O", 0.6847, 0.4449, 0.7923], ["Hf", 0.8301, 0.0097, 0.1677], ["N", 0.7079, 0.0215, 0.6066], ["Sc", 0.0914, 0.7831, 0.4552], ["O", 0.2522, 0.4542, 0.2087], ["N", 0.4545, 0.9936, 0.5616], ["O", 0.4501, 0.9669, 0.8696], ["Sc", 0.7158, 0.7014, 0.0838], ["Hf", 0.7472, 0.8005, 0.6294], ["O", 0.4205, 0.5695, 0.0265], ["Sc", 0.641, 0.3032, 0.4215], ["N", 0.694, 0.6371, 0.6378], ["N", 0.1958, 0.4579, 0.6553]]}, "run_times": ["r²SCAN and HSE06 on the channel's crystal in our DFT code (4 atoms): 11 s on 16 vCPUs (Intel Xeon).", "melt, quench and vibrations of the glass with PET-MAD, 6 runs (106 atoms): 1,974 to 2,204 s each on 4 vCPUs (AMD EPYC).", "r²SCAN relaxation of the glass in our DFT code, 6 runs (106 atoms): 288 to 618 s each on 16 vCPUs (Intel Xeon).", "levels of the glass in our DFT code, once with HSE06 and twice with dielectric-dependent PBE0, 6 runs (106 atoms): 526 to 1,512 s each on 16 vCPUs (Intel Xeon).", "melt and quench of the insulator on the channel with PET-MAD, 10 runs (287 atoms): 548 to 1,653 s each on 16 vCPUs (AMD EPYC, Intel Xeon).", "r²SCAN relaxation of the stack in our DFT code, 10 runs (377 atoms): 414 to 1,389 s each on 16 vCPUs (Intel Xeon)."]}